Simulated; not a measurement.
{"formula": "Ba4SbAsO", "space_group": "I4mm", "property": "lattice thermal conductivity", "of": {"temperature_K": 300}, "method": {"name": "the phonons' Boltzmann equation with three-phonon, four-phonon and isotope scattering, and wave-like tunnelling between branches, on forces from r²SCAN+rVV10", "program": "The DFT code, phono3py 4.13 and FourPhonon 1.3, with our own scripts for the force constants", "known_error": "In our test of r²SCAN near 300 K on 7 crystals with such strongly damped phonons, it was typically a factor of 1.4 from the measured value, and mostly too low."}, "notes": ["Sb and As are ordered here on sites with like surroundings, over which a real sample may mix them at random. The conductivity is the ordered model's. Scattering by disorder is left out, so the disordered alloy's may be several times lower, above all where it mixes unlike masses.", "The conductivity is a mean over directions, for the perfect lattice as it is at 0 K, whether or not that survives to this temperature.", "The force constants were fitted to the forces in 148 randomly displaced supercells, with Born charges found by perturbation theory with r²SCAN.", "The strongest bonds set the cubic forces' share, which says little of a loosely held atom.", "The carriers' medians are weighted by the heat that each mode carries, and that of the free path needn't be the product of the other two. These medians follow whichever modes still carry the heat, so more scattering can raise them.", "Branches are counted from the lowest at each wavevector.", "The phonons' mesh has 2,250 wavevectors, and a listed mode's share of the heat is that of all its equivalent wavevectors together. The modes nearest Γ also stand for the longer waves that the mesh misses, so their shares, and those of the lowest frequencies, depend on the mesh. The four-phonon rates are sampled at random, so the lifetime and share of a mode that is scattered mostly that way can be far off.", "Tunnelling between branches is in the conductivity, and is left out of the shares of the heat and of the medians.", "An element's sites are numbered in the order in which the structure lists them.", "Wavevectors q are in the reciprocal axes of the conventional cell.", "The values leave out spin–orbit coupling.", "The remaining notes are on the crystal's structure and ground state.", "Without spin–orbit coupling, a narrow gap in r²SCAN+rVV10 of a compound of Sb, Te, Hg or Tl can be too wide as well as too narrow.", "With spin–orbit coupling a gap in r²SCAN+rVV10 is usually too narrow, so it needn't be nearer the real one than the gap without."], "caution": "Some of these results are doubtful; see the notes after them.", "values": {"conductivity_W_per_m_K": 0.85, "conductivity_by_axis_W_per_m_K": {"a": 0.94, "b": 0.94, "c": 0.66}, "isotopically_pure_conductivity_W_per_m_K": 0.85, "conductivity_in_100_nm_grains_W_per_m_K": 0.66, "conductivity_by_axis_within_one_100_nm_grain_W_per_m_K": {"a": 0.77, "b": 0.77, "c": 0.44}, "frequency_below_which_heat_is_carried_in_100_nm_grains_cm-1": {"50%": 48, "90%": 297}, "percent_of_heat_by_the_lowest_three_branches_in_100_nm_grains": 49, "lattice_thermal_diffusivity_mm2_per_s": 0.73, "isochoric_heat_capacity_MJ_per_m3_K": 1.16, "heat_carriers": {"median_free_path_nm": 13, "median_speed_km_per_s": 1.8, "median_lifetime_ps": 6.7, "percent_of_heat_capacity_that_carries_half_the_heat": 0.75}, "frequency_below_which_heat_is_carried_cm-1": {"50%": 29, "90%": 262}, "percent_of_heat_by_frequency_cm-1": {"0 to 50": 64, "50 to 100": 15, "100 to 150": 7, "150 to 200": 2, "200 to 250": 1, "250 to 300": 4, "300 to 350": 6, "over 350": 1}, "percent_of_heat_by_branch": {"1": 22, "2": 20, "3": 20, "4": 3, "5": 3, "6": 2, "7 to 21": 31}, "modes_that_carry_the_most_heat": [{"branch": 1, "at": "q = (1/15, 0, 0)", "equivalent_wavevectors": 4, "frequency_cm-1": 8, "speed_km_per_s": 1.9, "lifetime_ps": 180, "percent_of_heat": 5.5}, {"branch": 3, "at": "q = (1/15, 0, 1/5)", "equivalent_wavevectors": 8, "frequency_cm-1": 19, "speed_km_per_s": 3.4, "lifetime_ps": 21, "percent_of_heat": 3.2}, {"branch": 3, "at": "q = (0, 0, 1/5)", "equivalent_wavevectors": 2, "frequency_cm-1": 13, "speed_km_per_s": 3.5, "lifetime_ps": 69, "percent_of_heat": 2.9}, {"branch": 2, "at": "q = (1/15, 0, 1/5)", "equivalent_wavevectors": 8, "frequency_cm-1": 11, "speed_km_per_s": 2.0, "lifetime_ps": 48, "percent_of_heat": 2.5}, {"branch": 3, "at": "q = (1/15, 0, 0)", "equivalent_wavevectors": 4, "frequency_cm-1": 15, "speed_km_per_s": 3.5, "lifetime_ps": 25, "percent_of_heat": 2.5}, {"branch": 2, "at": "q = (0, 0, 1/5)", "equivalent_wavevectors": 2, "frequency_cm-1": 7, "speed_km_per_s": 1.8, "lifetime_ps": 230, "percent_of_heat": 2.4}, {"branch": 1, "at": "q = (0, 0, 1/5)", "equivalent_wavevectors": 2, "frequency_cm-1": 7, "speed_km_per_s": 1.8, "lifetime_ps": 230, "percent_of_heat": 2.4}, {"branch": 1, "at": "q = (1/15, 0, 1/5)", "equivalent_wavevectors": 8, "frequency_cm-1": 11, "speed_km_per_s": 1.9, "lifetime_ps": 47, "percent_of_heat": 2.4}], "heat_capacity_weighted_anharmonic_linewidth_percent_of_frequency": 5.6, "cubic_forces_at_classical_thermal_displacements_percent_of_harmonic": 19, "four_phonon_percent_of_heat_carrying_phonons_scattering": 16, "tunnelling_percent_of_conductivity": 16}, "structure": {"cell": {"a": 5.152, "c": 18.189}, "sites": [["Ba", "2a", 0, 0, 0], ["Ba", "2a", 0, 0, 0.3555], ["Ba", "4b", 0, 0.5, 0.163], ["Sb", "2a", 0, 0, 0.8051], ["As", "2a", 0, 0, 0.5342], ["O", "2a", 0, 0, 0.1422]], "relaxed_in": "r²SCAN+rVV10", "starting_structure": "a calculated one from the Open Quantum Materials Database"}, "ground_state": {"method": "r²SCAN+rVV10", "program": "dft", "energy_above_hull_meV_per_atom": 0, "magnetic_order": "none"}, "notes_on_the_results": {"notes": ["The conductivity would be 19% higher without four-phonon scattering, and unchanged in the relaxation-time approximation.", "Our own correction for the longest sound waves, which phono3py's mesh samples poorly, gives 10% of the conductivity.", "The grains' walls are taken to scatter every phonon. The conductivity in grains includes 0.13 W/(m K) of tunnelling, which was calculated again with the walls' scattering added to the modes' widths. The values by axis within one grain include tunnelling.", "Tunnelling isn't calculated again for the mean values without four-phonon scattering and with one isotope of each element, but is held at 0.13 W/(m K).", "By the fitted force constants, the lowest optical mode at Γ is 44 cm⁻¹, moving the atoms mostly perpendicular to c, with 87% of its kinetic energy on Ba (58% on Ba1 and 23% on Ba3); and the lowest mode of the waves that double the cell, at q = (1/2, 1/2, 0), is 23 cm⁻¹, with 97% of its kinetic energy on Ba (50% on Ba1 and 32% on Ba3). Under 40 cm⁻¹ the fit can be off by tens of cm⁻¹, and can hide a weak instability. A mode can be low because its atoms are heavy, so these shares needn't show which atom is held most loosely.", "At 300 K its phonons are strongly damped. Heat then also shifts their frequencies, which is left out, and can change the value by a third or more.", "A separate calculation of its harmonic spectrum, by frozen waves, found no imaginary mode at its own wavevectors."]}, "run_times": {"this_property": ["Drawing of randomly displaced supercells: 1 s on 4 vCPUs (Intel Xeon).", "r²SCAN+rVV10 single point, 120 runs: from 6 s (28 atoms, 2×2×2 k-mesh) to 26 s (35 atoms, 12 k-points) on 16 vCPUs (AMD EPYC), summing to 24 min.", "r²SCAN+rVV10 single point, 32 runs (21 atoms, 12 k-points): 23 to 27 s each on 4 vCPUs (AMD EPYC), summing to 13 min.", "r²SCAN DFPT permittivity and Born charges with their ground state (7 atoms, 100 k-points, 600-point k-mesh for the density and further k-points of its own for the field's response): 65 s on 16 vCPUs (AMD EPYC).", "phono3py and FourPhonon, phonon Boltzmann transport with three-phonon scattering and randomly sampled four-phonon processes, after a fit of force constants to given forces (7 atoms, 2,250 three-phonon q-points): 4.6 min on 16 vCPUs (AMD EPYC).", "Together these used 8.9 vCPU-hours."]}}